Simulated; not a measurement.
{"formula": "Ba3Pd3Au", "space_group": "C2/m", "property": "plasma frequency and Fermi velocity", "method": {"name": "r²SCAN", "program": "The DFT code and BoltzTraP2 26.3.1", "known_error": "In our tests on 28 metals, its plasma frequencies missed the measured ones by 13% in the median and were mostly too high, most of all in the magnets Fe and FeSn, at 1.7 and 2.6 times the measured."}, "notes": ["BoltzTraP2 interpolated the bands from 431 irreducible k-points. The sums over the Fermi surface are at 300 K, without spin–orbit coupling. The plasma frequency is Drude's, unscreened. All electrons are taken to have one mean free path λ, which isn't calculated. Correlations that make electrons heavier are left out."], "values": {"plasma_frequency_eV": 2.19, "rms_fermi_velocity_1e5_m_per_s": 4.21, "resistivity_times_mean_free_path_1e-16_ohm_m2": 45.7, "lowest_plasma_frequency_eV": 1.59, "highest_plasma_frequency_eV": 2.64, "resistivity_times_mean_free_path_along_best_axis_1e-16_ohm_m2": 33.3, "resistivity_times_mean_free_path_along_worst_axis_1e-16_ohm_m2": 85.0}, "structure": {"cell": {"a": 11.709, "b": 4.592, "c": 16.208, "beta": 108.74}, "sites": [["Ba", "4i", 0.0386, 0, 0.2747], ["Ba", "4i", 0.1717, 0, 0.5762], ["Ba", "4i", 0.325, 0, 0.9035], ["Pd", "4i", 0.0518, 0, 0.9388], ["Pd", "4i", 0.3296, 0, 0.2784], ["Pd", "4i", 0.464, 0, 0.5744], ["Au", "4i", 0.3949, 0, 0.1291]], "relaxed_in": "r²SCAN", "starting_structure": "a calculated one from the Alexandria database"}, "ground_state": {"method": "r²SCAN", "program": "dft", "energy_above_hull_meV_per_atom": 56, "magnetic_order": "none"}, "notes_on_the_results": {"notes": ["The plasma frequency is 2.64 eV along c, 2.22 along b and 1.59 normal to the bc plane, with a root mean square of 2.19. On their own k-mesh, these sums have 0.31 states per eV and atom at the Fermi level.", "The resistivity times λ is 33.3 × 10⁻¹⁶ Ω m² at 2° from c, 41.8 along b and 85.0 at 2° from the normal to the bc plane, with a harmonic mean of 45.7."]}, "run_times": {"this_property": ["r²SCAN single point with band energies, 5 runs (14 atoms, 120 k-points): from 26 s (bands at 61 k-points) to 73 s (bands at 320 k-points) on 16 vCPUs, summing to 4.0 min.", "BoltzTraP2, band interpolation and Boltzmann transport, 3 runs (14 atoms): from 3 s (5 bands, 61 irreducible k-points) to 4 s (6 bands, 431 irreducible k-points) on 4 vCPUs (AMD EPYC), summing to 11 s.", "Together these used 66 vCPU-minutes."]}}